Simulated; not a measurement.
{"formula": "As2S3", "space_group": "P2_1/c", "property": "the gap in a hybrid that is tuned to an exact condition in this crystal", "method": {"name": "an optimally tuned hybrid, starting from the crystal as relaxed in r²SCAN+rVV10", "program": "Our DFT code; Quantum ESPRESSO 7.5 and the patched development version 8.0dev_s227 for the tuning; Wannier90 4.0.3", "run_in": "an optimally tuned hybrid with spin–orbit coupling", "in_general": "It is a PBE-based variant of Wing et al.'s hybrid (arXiv:2012.03278). Exact exchange has a share 1/ε∞ at long range. At short range it is tuned until removing an electron from a valence Wannier function costs its level's depth. Elements beyond Ni bring spin–orbit coupling. On 16 simple solids' measured cells, ours missed measured gaps by 0.13 eV on average, 0.4 at worst, allowing for omitted zero-point motion. Quantum ESPRESSO gives the energies, Wannier90 the function, pydefect the images' term and our DFT code the bands. Our own scripts find the share and the function's level and spread, and take spin–orbit coupling and off-mesh edges from a simpler hybrid.", "caveats": ["With r²SCAN's permittivity in place of a hybrid's, this version's gaps lay 0.1 eV under the published method's on average in 16 solids, and 0.3 eV under at most."]}, "notes": ["The crystal as relaxed in r²SCAN+rVV10 was calculated, with no atom moved, in a hybrid based on PBE whose share of exact exchange changes smoothly with the distance between electrons, from one value to another, and is half-way at 1.3 Å. That distance, set by a range parameter of 0.2 per bohr, is held fixed. Quantum ESPRESSO and Wannier90 tuned the share, and our DFT code gave the bands.", "The share at short range was tuned on a Wannier function of the topmost isolated valence bands (9 per formula unit), the one whose mean level was highest in a first trial. Its centre is at S, and its spread is 2.37 Å²."], "caution": "Some of these results are doubtful; see the notes after them.", "structure": {"cell": {"a": 4.28, "b": 9.634, "c": 12.196, "beta": 110.06}, "sites": [["As", "4e", 0.0988, 0.3074, 0.2342], ["As", "4e", 0.3759, 0.179, 0.0129], ["S", "4e", 0.0572, 0.706, 0.1224], ["S", "4e", 0.1669, 0.1027, 0.1516], ["S", "4e", 0.3868, 0.6222, 0.9006]], "relaxed_in": "r²SCAN+rVV10", "starting_structure": "a measured one from the Crystallography Open Database"}, "values": {"band_gap_by_the_optimally_tuned_hybrid_in_eV": 2.94, "excess_of_the_least_direct_gap_over_the_band_gap_by_the_optimally_tuned_hybrid_in_eV": 0.25, "tuned_share_of_exact_exchange_at_short_range_in_%": 23.5, "spread_of_the_Wannier_function_that_it's_tuned_on_in_Å²": 2.37}, "notes_on_the_results": {"notes": ["At long range the share is 14.5%, the inverse of the electronic permittivity, which by perturbation theory in r²SCAN is 6.90, the mean of the principal values 5.31, 6.83 and 8.55. One share is a rough description of screening that differs so much by direction.", "In exact theory, taking an electron out of the highest filled level costs just that level's depth. A solid's bands are too spread out to show whether a hybrid obeys this, so it is asked of the function. In a cell of 60 atoms, with 0.27 eV added for the hole's periodic images, taking the electron out cost 0.03 eV more than the depth at a share of 22%, and 0.05 eV less than the depth at a share of 26%. A straight line through those gives the tuned share, 23.5%. An error of a tenth in the images' term would move that by 1.3 points.", "Band gap in the tuned hybrid, with spin–orbit coupling: 2.94 eV, indirect, from the zone-boundary point k = (0.5, 0, 0) to a point near k = (0.07, 0.29, −0.31). The least direct gap is 3.19 eV, at Γ. Without the coupling the band gap is the same. The change that the coupling makes was found on a coarser k-mesh. Here k is in the reciprocal axes of the conventional cell."]}, "run_times": {"this_calculation": ["Our DFT code, r²SCAN DFPT permittivity and Born charges with their ground state (20 atoms, 45 k-points, 720-point k-mesh for the field's response in a reduced basis): 12 min on 16 vCPUs (Intel Xeon).", "pydefect, image-charge correction: 2 s on 4 vCPUs (AMD EPYC).", "Our DFT code, PBE-based global hybrid single point with band energies, 2 runs (20 atoms, bands at 5 k-points): 98 s (8 k-points) and 3.8 min (24 k-points) on 16 vCPUs.", "Our DFT code, range-separated hybrid single point, 2 runs (20 atoms): 29 s (8 k-points) and 1.7 min (24 k-points) on 16 vCPUs (AMD EPYC).", "Our DFT code, r²SCAN+SOC single point with band energies (20 atoms, 12 k-points, with a search for the band edges over many further k-points): 21 min on 16 vCPUs (AMD EPYC).", "Our DFT code, PBE-based global hybrid+SOC single point with band energies (20 atoms, 8 k-points, bands at 3 k-points): 6.5 min on 32 vCPUs (AMD EPYC)."]}}